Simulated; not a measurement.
{"formula": "Nb2FeRuSb2", "space_group": "Pm", "property": "orbital make-up of the electronic states", "method": {"name": "r²SCAN, with Löwdin's projections of the states", "program": "our DFT code", "known_error": "In our tests on 61 crystals, our DFT code and VASP agreed within 0.05 eV on a centre and 1 point on a share nine times in ten, but another choice of orbitals often changes a share by 10 to 60% of itself, and typically moves a centre by 0.1 eV, or by 0.3 for an early metal's d and 0.7 for a metal's p."}, "notes": ["Our DFT code projects the states on free atoms' orbitals, made orthogonal by Löwdin's method, and our own script averages over energy, so counts and shares are approximate.", "A shell's centre is the mean energy of the middle 80% of its filled states, over all its element's atoms, and its marks are the means around their 10% and 90% points. Its count includes its share of the bonds, so a formally empty shell has one too.", "Energies are from the valence-band top, and states are counted down to −12 eV, or −17 for Nb 4d, Sb 5s and Sb 5p. A shell may have gaps between its marks, so its centre is a mean and needn't be a level. Weight in a distant band can pull a mark far out, and the centre too.", "The shares of the highest filled and the lowest empty state are means over any states that are degenerate with them. Those within 0.3 eV can differ, since a flatter band nearby can outweigh that state.", "The rest of the states lies in shells that aren't named, such as most elements' outer s, or in no orbital, as between the atoms. Most metals' empty p shells aren't projected on, so their neighbours' counts and shares take in part of that weight.", "These states are calculated without spin–orbit coupling, which would split Sb 5p.", "The remaining notes are on the crystal's structure and ground state.", "r²SCAN puts the magnetic metals Cr, Fe and Co too low in energy beside many of their compounds, so one that has been made can seem unstable, most of all where that element is among its competing phases."], "caution": "The crystal's structure or ground state is in some doubt; see the notes after the results.", "values": {"filled_shells": {"Nb 4d": {"electrons_per_atom": 4.2, "centre_eV": -2.26, "lower_mark_eV": -5.5, "upper_mark_eV": -0.8}, "Fe 3d": {"electrons_per_atom": 7.1, "centre_eV": -1.42, "lower_mark_eV": -3.2, "upper_mark_eV": -0.5}, "Ru 4d": {"electrons_per_atom": 7.5, "centre_eV": -2.52, "lower_mark_eV": -4.6, "upper_mark_eV": -1.0}, "Sb 5s": {"electrons_per_atom": 1.4, "centre_eV": -10.26, "lower_mark_eV": -10.9, "upper_mark_eV": -7.4}, "Sb 5p": {"electrons_per_atom": 3.5, "centre_eV": -3.78, "lower_mark_eV": -5.4, "upper_mark_eV": -1.1}}, "shares_within_0.3_eV_of_the_valence_band_top_percent": {"Fe 3d": 47, "Nb 4d": 22, "Ru 4d": 15, "Sb 5p": 9, "the rest": 7}, "shares_within_0.3_eV_of_the_conduction_band_bottom_percent": {"Nb 4d": 90, "Sb 5p": 3, "Fe 3d": 3, "Ru 4d": 1, "the rest": 2}, "shares_of_the_highest_filled_state_percent": {"Fe 3d": 55, "Nb 4d": 20, "Ru 4d": 11, "Sb 5p": 8, "the rest": 6}, "shares_of_the_lowest_empty_state_percent": {"Nb 4d": 98, "the rest": 2}}, "structure": {"cell": {"a": 7.414, "b": 4.271, "c": 14.187, "beta": 99.87}, "sites": [["Nb", "1a", 0, 0, 0], ["Nb", "1a", 0.2429, 0, 0.7509], ["Nb", "1a", 0.4916, 0, 0.5025], ["Nb", "1a", 0.7459, 0, 0.2431], ["Nb", "1b", 0.0042, 0.5, 0.5035], ["Nb", "1b", 0.2452, 0.5, 0.2435], ["Nb", "1b", 0.4999, 0.5, 0.0033], ["Nb", "1b", 0.757, 0.5, 0.7548], ["Fe", "1a", 0.1857, 0, 0.5649], ["Fe", "1a", 0.6863, 0, 0.0624], ["Fe", "1a", 0.9395, 0, 0.8155], ["Fe", "1b", 0.1859, 0.5, 0.061], ["Ru", "1a", 0.4324, 0, 0.3092], ["Ru", "1b", 0.4364, 0.5, 0.8149], ["Ru", "1b", 0.6864, 0.5, 0.5661], ["Ru", "1b", 0.9355, 0.5, 0.3096], ["Sb", "1a", 0.1233, 0, 0.3799], ["Sb", "1a", 0.3708, 0, 0.1189], ["Sb", "1a", 0.6331, 0, 0.879], ["Sb", "1a", 0.8816, 0, 0.6299], ["Sb", "1b", 0.1191, 0.5, 0.878], ["Sb", "1b", 0.3658, 0.5, 0.6254], ["Sb", "1b", 0.6234, 0.5, 0.3759], ["Sb", "1b", 0.8724, 0.5, 0.1187]], "relaxed_in": "r²SCAN", "starting_structure": "a calculated one from the Open Quantum Materials Database"}, "ground_state": {"method": "r²SCAN", "program": "our DFT code", "energy_above_hull_meV_per_atom": 15, "magnetic_order": "none"}, "notes_on_the_results": {"notes": ["The remaining notes are on the crystal's structure and ground state.", "Without spin–orbit coupling, a narrow gap in r²SCAN of a compound of Sb, Te, Hg or Tl can be too wide as well as too narrow."]}, "run_times": {"this_property": ["Our DFT code, r²SCAN single point with density of states (24 atoms, 84 k-points, 416-point k-mesh for the density of states): 5.0 min on 16 vCPUs (AMD EPYC)."]}}